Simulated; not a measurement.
{"formula": "Ru0.25Ti0.75", "space_group": "P6_3/mmc", "property": "random alloy", "of": {"alloy": "Ru1-xTix", "x": 0.75}, "method": {"name": "r²SCAN on a special quasirandom cell of 60 atoms, at 0 K and without the entropy of mixing", "program": "The DFT code, and icet 4.0 for the arrangement", "known_error": "In our tests on six alloys of two metals, the mixing energy missed the measured or fitted one by 17 meV per atom on average, and by 48 in Cu–Au."}, "notes": ["Neither end member was found to have moments, and the cell was calculated without spin.", "The distances are means over each shared site's 12 nearest atoms in the structure that is given, and leave out any bond that the cell has formed since.", "The formation energy is relative to ω-Ti (lower in r²SCAN than its usual form) and hcp Ru."], "caution": "Some of these results are doubtful; see the notes after them.", "values": {"mixing_energy_meV_per_atom": -292.2, "interaction_parameter_eV_per_shared_site": -1.559, "formation_energy_eV_per_atom": -0.28, "density_g_per_cm3": 6.45, "volume_Å3_per_atom": 15.75, "volume_above_vegards_law_percent": -1.2, "mean_lengths_of_the_given_structures_bonds_Å": {"Ru–Ru": 2.94, "Ru–Ti": 2.82, "Ti–Ti": 2.92}}, "structure": {"cell": {"a": 2.888, "c": 4.456}, "sites": [[{"Ru": 0.25, "Ti": 0.75}, "2c", "1/3", "2/3", 0.25]], "relaxed_in": "r²SCAN", "starting_structure": "one between the relaxed Ru and Ti, both begun in the structure of Ru, which is a measured one from the Crystallography Open Database"}, "ground_state": {"method": "r²SCAN", "program": "dft", "energy_above_hull_meV_per_atom": 153}, "notes_on_the_results": {"notes": ["The cell didn't keep the structure that is given, since the atoms of one kind of site moved 0.43 Å together, its atoms lie 0.42 Å (rms) from their sites and it was strained by 11%, so its values are those of a distorted form.", "Among measured and predicted phases the hull is of Ti4Ru (R-3m) and Ti2Ru (Cmcm), and lies 445 meV per atom below the end members in this structure, from which the mixing energy is taken.", "The mixing energy takes the end members on the cell's own k-points, and would be −292.5 meV per atom with them on their usual meshes. In our tests on small cells of metals, the k-points left errors of up to 4 meV per atom in the mixing energy.", "The structure is the supercell's average, in Ru's symmetry, and the atoms lie up to 0.60 Å from its sites. A learned potential took the relaxation's first steps, and DFT finished it.", "Another structure of this formula, one from Alexandria in space group Immm, lies 149 meV per atom below the crystal. That structure has a formation energy of −0.429 eV per atom and 15.7 Å³ per atom, and is listed with 4 atoms in its primitive cell. On its own mesh of k-points, that structure's gap is zero in r²SCAN."]}, "run_times": {"this_property": ["r²SCAN single point, 8 runs (2 atoms): from 1 s (1,764 k-points, light settings) to 45 s (3,360 k-points) on 4 vCPUs, summing to 2.0 min.", "r²SCAN single point (60 atoms, 112 k-points): 10 min on 16 vCPUs (AMD EPYC).", "r²SCAN relaxation, 4 runs (2 atoms): from 13 s (3,179 k-points, 5 steps) to 26 s (9,216 k-points, 4 steps) on 4 vCPUs, summing to 76 s.", "r²SCAN relaxation (60 atoms, 48 k-points, 4 steps): 38 min on 16 vCPUs (Intel Xeon).", "r²SCAN single point with band energies, 2 runs (2 atoms): 5 s (1,521 k-points, bands at 424 k-points) and 9 s (2,025 k-points, bands at 549 k-points) on 4 vCPUs (AMD EPYC).", "The learned potential PET-MAD, first guess at the structure, which DFT may not use (2 atoms): 13 s on 4 vCPUs (Intel Xeon).", "The learned potential PET-MAD, relaxations of the shaken end members, with the choice of their supercell (60 atoms): 28 s on 4 vCPUs (Intel Xeon).", "icet and the learned potential PET-MAD, search for a special quasirandom structure, and its relaxation to start DFT from (60 atoms): 46 s on 4 vCPUs (Intel Xeon).", "r²SCAN relaxation, unconverged (60 atoms, 48 k-points, 6 steps): 34 min on 16 vCPUs (Intel Xeon).", "Together these used 22 vCPU-hours.", "Its runs, timed or not, include those on its pure end members."]}}